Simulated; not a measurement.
{"formula": "ZnPt(CN)4", "space_group": "P4_2/mcm", "property": "phonon spectrum", "method": {"name": "harmonic phonons by finite displacements in r²SCAN", "program": "The DFT code for the forces and phonopy 4.13 for the interpolation, with our own scripts for the force constants and sums", "known_error": "In our tests of r²SCAN on insulators without moments, the highest optical frequency at Γ, without any longitudinal shift, was typically 1.3% from the measured one (91 crystals) and the entropy at 298 K 1.2% (62), with nine in ten within about 6 and 4%, but one soft polar mode was 30% too low."}, "notes": ["The force constants are from frozen waves at 6 distinct wavevectors, on a superlattice that is at least 10 Å across.", "The LO–TO splitting is from Born charges and ε∞ found by perturbation theory with r²SCAN.", "The sums over the modes are given whether or not the crystal survives to each temperature, and leave out anharmonicity and thermal expansion.", "An instability between the calculated wavevectors could be missed, as could a weak one to a uniform strain.", "The Debye temperature is that of a Debye spectrum with the same mean frequency, and can lie far from the usual one, which rests on the sound waves.", "The dispersion's lines are in the reciprocal axes of the conventional cell, and run from Γ up to the wave that doubles the primitive cell. A point with * is interpolated, which is least sure for the lowest branches, and can make a real mode imaginary. At ζ = 0 the longitudinal modes have their shift for that direction.", "The values leave out spin–orbit coupling.", "The remaining notes are on the crystal's structure and ground state.", "The gap in r²SCAN is typically 20 to 30% too narrow, by our tests.", "With spin–orbit coupling a gap in r²SCAN is usually too narrow, so it needn't be nearer the real one than the gap without."], "caution": "Some of these results are doubtful; see the notes after them.", "structure": {"cell": {"a": 5.357, "c": 13.429}, "sites": [["Zn", "2b", 0, 0, 0.25], ["Pt", "2c", 0.5, 0.5, 0], ["C", "8o", 0.3154, 0.3154, 0.1033], ["N", "8o", 0.2055, 0.2055, 0.1631]], "relaxed_in": "r²SCAN", "starting_structure": "a measured one from the Crystallography Open Database"}, "values": {"has_imaginary_modes": null, "highest_frequency_cm-1": 2294, "optical_frequencies_at_gamma_cm-1": [37, 37, 63, 63, 84, 110, 110, 110, 120, 130, 130, 147, 175, 175, 184, 184, 187, 190, 200, 203, 206, 206, 215, 222, 224, 335, 338, 338, 347, 347, 349, 467, 470, 482, 482, 498, 498, 504, 512, 512, 514, 534, 534, 543, 544, 588, 588, 605, 609, 2236, 2236, 2240, 2250, 2250, 2259, 2291, 2293], "frequencies_at_zone_boundary_cm-1": {"Z": [1, 1, 29, 29, 67, 67, 74, 74, 98, 98, 105, 105, 148, 148, 157, 157, 171, 171, 197, 197, 198, 198, 200, 200, 217, 217, 223, 223, 340, 340, 342, 342, 345, 345, 468, 468, 482, 482, 499, 499, 512, 512, 514, 514, 534, 534, 543, 543, 588, 588, 607, 607, 2236, 2236, 2250, 2250, 2258, 2258, 2292, 2292], "M": [4, 17, 17, 37, 37, 59, 62, 62, 105, 109, 123, 123, 130, 130, 130, 172, 180, 180, 189, 190, 190, 197, 199, 210, 210, 217, 217, 225, 332, 340, 340, 344, 351, 351, 465, 467, 480, 481, 501, 501, 504, 512, 512, 512, 536, 536, 540, 544, 590, 590, 603, 609, 2238, 2239, 2239, 2245, 2253, 2253, 2291, 2294], "A": [17, 17, 33, 33, 65, 65, 74, 74, 77, 77, 112, 112, 153, 153, 156, 156, 161, 161, 192, 192, 204, 204, 205, 205, 208, 208, 220, 220, 338, 338, 346, 346, 346, 346, 466, 466, 481, 481, 502, 502, 508, 508, 512, 512, 536, 536, 543, 543, 590, 590, 605, 605, 2239, 2239, 2241, 2241, 2253, 2253, 2292, 2292], "X": [21, 34, 37, 37, 46, 72, 109, 112, 114, 117, 123, 124, 129, 129, 139, 148, 153, 164, 166, 185, 190, 196, 198, 200, 212, 214, 215, 223, 334, 342, 347, 348, 356, 357, 467, 467, 478, 479, 499, 501, 510, 510, 522, 523, 533, 534, 537, 538, 592, 596, 599, 601, 2237, 2239, 2240, 2251, 2252, 2263, 2290, 2290], "R": [26, 26, 27, 27, 91, 91, 94, 94, 111, 111, 120, 120, 137, 137, 146, 146, 151, 151, 173, 173, 194, 194, 207, 207, 207, 207, 221, 221, 341, 341, 344, 344, 356, 356, 468, 468, 478, 478, 500, 500, 509, 509, 523, 523, 535, 535, 536, 536, 594, 594, 600, 600, 2238, 2238, 2243, 2243, 2260, 2260, 2290, 2290]}, "dispersion_cm-1": {"(ζ, 0, 0)": {"ζ = 0": [0, 0, 0, 37, 38, 63, 63, 84, 109, 110, 110, 120, 130, 131, 147, 175, 175, 184, 184, 187, 190, 200, 203, 206, 215, 222, 224, 227, 335, 338, 338, 347, 347, 349, 467, 470, 482, 482, 498, 500, 504, 512, 514, 518, 534, 534, 543, 544, 588, 588, 605, 609, 2236, 2240, 2249, 2250, 2250, 2259, 2291, 2293], "ζ = 1/4*": [19, 23, 32, 40, 73, 75, 82, 86, 91, 95, 120, 127, 131, 144, 152, 153, 167, 178, 179, 183, 193, 194, 201, 201, 214, 217, 220, 223, 337, 338, 344, 348, 351, 351, 467, 469, 479, 480, 499, 501, 506, 511, 518, 520, 534, 536, 539, 540, 590, 593, 602, 605, 2238, 2238, 2243, 2250, 2251, 2263, 2290, 2292], "ζ = 1/2": [21, 34, 37, 37, 46, 72, 109, 112, 114, 117, 123, 124, 129, 129, 139, 148, 153, 164, 166, 185, 190, 196, 198, 200, 212, 214, 215, 223, 334, 342, 347, 348, 356, 357, 467, 467, 478, 479, 499, 501, 510, 510, 522, 523, 533, 534, 537, 538, 592, 596, 599, 601, 2237, 2239, 2240, 2251, 2252, 2263, 2290, 2290]}, "(ζ, ζ, 0)": {"ζ = 0": [0, 0, 0, 37, 38, 63, 63, 84, 109, 110, 110, 120, 130, 131, 147, 175, 175, 184, 184, 187, 190, 200, 203, 206, 215, 222, 224, 227, 335, 338, 338, 347, 347, 349, 467, 470, 482, 482, 498, 500, 504, 512, 514, 518, 534, 534, 543, 544, 588, 588, 605, 609, 2236, 2240, 2249, 2250, 2250, 2259, 2291, 2293], "ζ = 1/4*": [21, 32, 32, 32, 64, 72, 87, 92, 94, 109, 113, 118, 136, 144, 150, 154, 157, 164, 173, 193, 195, 197, 201, 204, 213, 215, 220, 224, 340, 340, 343, 344, 345, 356, 467, 468, 478, 481, 500, 501, 508, 510, 513, 522, 535, 535, 537, 542, 588, 595, 600, 608, 2238, 2238, 2243, 2246, 2251, 2261, 2291, 2293], "ζ = 1/2": [4, 17, 17, 37, 37, 59, 62, 62, 105, 109, 123, 123, 130, 130, 130, 172, 180, 180, 189, 190, 190, 197, 199, 210, 210, 217, 217, 225, 332, 340, 340, 344, 351, 351, 465, 467, 480, 481, 501, 501, 504, 512, 512, 512, 536, 536, 540, 544, 590, 590, 603, 609, 2238, 2239, 2239, 2245, 2253, 2253, 2291, 2294]}, "(0, 0, ζ)": {"ζ = 0": [0, 0, 0, 37, 37, 63, 63, 84, 109, 110, 110, 120, 130, 130, 147, 175, 175, 184, 184, 187, 190, 203, 206, 206, 215, 217, 224, 224, 335, 338, 338, 347, 347, 349, 467, 470, 482, 482, 498, 498, 512, 512, 514, 514, 534, 534, 543, 544, 588, 588, 605, 609, 2236, 2236, 2250, 2250, 2257, 2259, 2291, 2293], "ζ = 1/4*": [0, 0, 33, 33, 39, 65, 65, 87, 99, 107, 107, 111, 138, 138, 156, 167, 167, 183, 190, 190, 193, 202, 204, 204, 216, 217, 223, 224, 337, 339, 339, 346, 346, 347, 467, 469, 482, 482, 499, 499, 512, 512, 514, 514, 534, 534, 543, 544, 588, 588, 606, 609, 2236, 2236, 2250, 2250, 2258, 2259, 2291, 2293], "ζ = 1/2": [1, 1, 29, 29, 67, 67, 74, 74, 98, 98, 105, 105, 148, 148, 157, 157, 171, 171, 197, 197, 198, 198, 200, 200, 217, 217, 223, 223, 340, 340, 342, 342, 345, 345, 468, 468, 482, 482, 499, 499, 512, 512, 514, 514, 534, 534, 543, 543, 588, 588, 607, 607, 2236, 2236, 2250, 2250, 2258, 2258, 2292, 2292]}}, "density_of_states": {"bin_width_cm-1": 200, "percent_of_modes": [37, 20, 27, 3, 0, 0, 0, 0, 0, 0, 0, 13]}, "mean_frequency_cm-1": 557, "mean_frequency_by_element_cm-1": {"Zn": 191, "Pt": 131, "C": 741, "N": 571}, "debye_temperature_of_the_mean_frequency_K": 1068, "widest_gap_cm-1": 1627, "branch_groups": [{"branches": 28, "range_cm-1": [0, 228], "kinetic_energy_percent": {"N": 46, "Zn": 20, "Pt": 19, "C": 15}}, {"branches": 6, "range_cm-1": [332, 357], "kinetic_energy_percent": {"C": 62, "N": 37}}, {"branches": 2, "range_cm-1": [465, 470], "kinetic_energy_percent": {"C": 84, "N": 16}}, {"branches": 2, "range_cm-1": [478, 482], "kinetic_energy_percent": {"C": 87, "N": 13}}, {"branches": 6, "range_cm-1": [498, 523], "kinetic_energy_percent": {"C": 75, "N": 21}}, {"branches": 4, "range_cm-1": [533, 545], "kinetic_energy_percent": {"C": 52, "N": 34, "Pt": 11}}, {"branches": 4, "range_cm-1": [587, 609], "kinetic_energy_percent": {"N": 54, "C": 43}}, {"branches": 6, "range_cm-1": [2236, 2263], "kinetic_energy_percent": {"C": 55, "N": 45}}, {"branches": 2, "range_cm-1": [2290, 2294], "kinetic_energy_percent": {"C": 56, "N": 44}}], "zero_point_energy_meV_per_atom": 103.6, "vibrational_free_energy_meV_per_atom": {"50 K": 103, "100 K": 100, "200 K": 87, "298 K": 67, "600 K": -27, "1000 K": -201}, "vibrational_entropy_J_per_K_mol_atoms": {"50 K": 3.4, "100 K": 8.0, "200 K": 16.2, "298 K": 22.6, "600 K": 36.2, "1000 K": 47.3}, "isochoric_heat_capacity_J_per_K_mol_atoms": {"50 K": 4.5, "100 K": 9.0, "200 K": 14.7, "298 K": 17.6, "600 K": 20.9, "1000 K": 22.6}, "isochoric_specific_heat_at_298_K_J_per_g_K": 0.484, "mean_on_site_force_constant_N_per_m": {"Zn": 186, "Pt": 447, "C": 769, "N": 706}, "rms_displacement_along_one_axis_at_298_K_Å": null, "rms_displacement_along_one_axis_at_0_K_Å": null, "rms_displacement_by_axis_at_298_K_Å": null}, "ground_state": {"method": "r²SCAN", "program": "dft", "energy_above_hull_meV_per_atom": 225, "magnetic_order": "none"}, "notes_on_the_results": {"notes": ["The mode of 1 cm⁻¹ at Z is within the calculation's noise of zero, and so might be imaginary.", "The optical frequencies at Γ are without the shift of the longitudinal modes, which takes none above the highest.", "The zone's boundary is listed only where a wave doubles the cell. The softest mode there has 39% of its kinetic energy on Pt, 27% on Zn, 21% on N and 13% on C, and moves the atoms mostly perpendicular to c.", "A mode at Γ or on the zone's boundary is too soft, beside the calculation's noise, to be sure of its frequency or that it's real, so the displacements are unsettled and may be far off, and the sums at 50 to 200 K are less sure than the rest."]}, "run_times": {"this_property": ["r²SCAN single point (20 atoms, 64 k-points): 29 s on 4 vCPUs (AMD EPYC).", "r²SCAN single point, 45 runs: from 12 s (20 atoms, 64 k-points) to 51 s (40 atoms, 32 k-points) on 16 vCPUs, summing to 19 min.", "r²SCAN DFPT permittivity and Born charges with their ground state (20 atoms, 32 k-points, further k-points of its own for the field's response): 13 s on 16 vCPUs (AMD EPYC).", "phonopy, phonon spectrum and thermal properties from given force constants (20 atoms): 4 s on 4 vCPUs (AMD EPYC).", "phonopy, phonon density of states from given force constants (20 atoms): 2 s on 4 vCPUs (AMD EPYC).", "phonopy, phonon dispersion from given force constants (20 atoms): 2 s on 4 vCPUs (AMD EPYC).", "Together these used 5.2 vCPU-hours."]}}